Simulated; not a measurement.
{"fragment": "H2", "formula": "H2", "covered_by": "dmpd*, 3 in the cell, or 1.9 a nm²", "abbreviations": {"dmpd": "2,4-dimethylpentadienyl, C7H11"}, "face": "Ru(0001)", "about": "Part of a network of reactions for the thermal atomic layer deposition of Ru on itself. The slab was cut from the crystal at rev-vdW-DF2's lattice (a = 2.711, c = 4.276 Å), and is 6.4 Å thick, with its lowest 50% of atoms held. In rev-vdW-DF2's tests of this slab with Cl, CO and an adatom, a finer k-mesh than the energies' moved an energy of adsorption by up to 0.01 eV (0.5%), a wider cell (where the site was the same) by 0.01 eV (0.6%), and more held layers by 0.07 eV (3.3%), where the percentages are of those energies' mean size.", "method": "Plane-wave PAW DFT in our DFT code. rev-vdW-DF2 made the structures and vibrations, from starts that learned potentials proposed, and r²SCAN+rVV10, optB88-vdW and RPBE are single points on those structures. optB88-vdW is close kin to rev-vdW-DF2, so their agreement shows little. RPBE has no dispersion, so it binds large fragments too weakly, to the slab and to each other. A star marks what is adsorbed. Energies are electronic, with no zero-point energy unless they say so. PET-MAD ran with D3 dispersion. The slab is Ru100, with its lowest 50 atoms held, in a cell of 1.59 nm² by 25 Å, with a dipole correction. Its k-mesh is 2×2 shifted for structures and 3×3 shifted for energies, which are extrapolated from a Gaussian smearing of 0.2 eV. Each energy had a search for lower electronic states. rev-vdW-DF2's also tested for a magnet, and the other methods have spin only where it found one. In a bond or a structure the slab's atoms are marked (s) and the layer's (l), and z is from the slab's highest atom under the layer alone. Atoms count as bonded within 1.22 times the sum of their covalent radii plus 0.1 Å, and hollows of different stacking aren't told apart. Wavenumbers are with the slab held still, so by the reduced mass the stretch of a bond to one of its atoms is too low, by up to about half where that atom is much the lighter. The layer is held still too, so the stretch of a heavy atom's bond to one of its light atoms can be several times too low. The layer's copies are spectators, and whatever the equation names is added to them. Every structure has that same count, which stay whole on the slab but are arranged anew, and its energy is taken against the layer alone, as its own search arranged it, which needn't be the lowest way. What is added can squeeze the spectators into the rest of a small cell, which can cost more than on a wide face at this coverage. Only a metal atom that is added, bare or in a complex, may bond to spectators, and not if one of its ligands is their like. Any other bond to one counts as another species, and so as another step. Whether such a layer would form, or last at a process's temperature, isn't tested here.", "the_layer_alone_in_rev-vdW-DF2": {"copies_by_their_bonds": {"C to 1 Ru (×3); C to 2 Ru (×2); H to 1 Ru (×2)": 2, "C to 1 Ru (×3); C to 2 Ru; C to 3 Ru; H to 1 Ru": 1}}, "known_errors": ["Against 9 binding energies of H, O and small molecules on Ru, Rh and Ir, derived from measurements, the mean absolute error was 0.33 eV (29% of the mean size) in rev-vdW-DF2, 0.49 (43%) in r²SCAN+rVV10, 0.33 (29%) in optB88-vdW and 0.29 (25%) in RPBE. In rev-vdW-DF2, all of them were too strong. RPBE's error is mostly that of NH₃ and two alkanes, which it binds too weakly or not at all. In rev-vdW-DF2, 7 differences between them of over 0.2 eV (0.61 on average) were 25% off, and 100% had the right sign. So rev-vdW-DF2 missed our pass mark (0.2 eV and 25%, with differences under 50% off and 85% right in sign). Trends between faces are barely tested. No measured case had a halogen, a precursor or a large ligand, or was on Mo or a compound.", "That check is of clean faces. Among spectators only two values were checked, water's binding among O on Ru and CO's barrier to burning among O on Rh (with 0.44 of a layer, against the measured 0.5), and the mean absolute error was 0.18 eV (20% of the mean size) in rev-vdW-DF2, 0.33 (37%) in r²SCAN+rVV10, 0.18 (21%) in optB88-vdW and 0.27 (30%) in RPBE. These are too few for a pass.", "A lower arrangement may exist. A fragment that is no step's reactant has seldom had such a start.", "Of 161 random states and tops on covered faces, a search twice as long from another seed found one lower by over 0.1 eV for 29 (18%), by 1.12 eV at most, and only a higher one for 25. It found one for 1 of the 2 that had none.", "In 14 random cases with no spin in the narrower cells, VASP's r²SCAN+rVV10 gave the saddles' heights over their two ends within 0.008 eV of this program's on average (1.0% of their mean size), and 0.04 eV at worst."], "search": "The learned potential PET-MAD relaxed 56 starts, and then 32 changes to the lowest. The starts brought the free molecule down onto the layer or into a hole in it, or took its poses from the clean face, so a lower form may lie behind a barrier. Some were set aside, as it broke up (3 starts). Another learned potential relaxed the lowest again. DFT relaxed 5 of the proposed structures.", "reaction": "H2(g) → H2*", "its_energy_eV": {"covered": {"rev-vdW-DF2": -0.22, "r²SCAN+rVV10": -0.33, "optB88-vdW": -0.18, "RPBE": 0.02, "range": "0.35 eV, 187% of their mean size (0.15 eV without RPBE)", "signs": "too near zero to tell"}, "clean": {"rev-vdW-DF2": -0.52, "r²SCAN+rVV10": -0.69, "optB88-vdW": -0.44, "RPBE": -0.28}}, "rise_from_the_clean_face_eV": {"rev-vdW-DF2": 0.3, "r²SCAN+rVV10": 0.36, "optB88-vdW": 0.26, "RPBE": 0.31, "range": "0.10 eV, 33% of their mean size (0.10 eV without RPBE)", "signs": "agree"}, "entrance": "PET-MAD pressed the molecule through the layer onto the slab and lifted it off in several ways, and DFT relaxed only the highest point of the lowest one or two, with the height of its centre held and springs that keep its bonds from stretching far, which can raise it. A point whose layer then moved by over 0.8 Å is passed over, so the easiest way in may be lower. It lay 5.9 Å from the slab, and at 0.13 eV against the free molecule in rev-vdW-DF2. It was still 1.5 Å above the layer there, so that energy probably comes from bending the molecule or rearranging the layer, which weren't told apart. It may be a real cost of getting ready to bind, or may be the search's.", "in_rev-vdW-DF2": {"bonded": "H to 1 Ru (×2)", "bonded_on_the_clean_face": "H to 1 Ru (×2)", "bonds_to_the_slab_Å": {"H1–Ru(s)": [1.71], "H2–Ru(s)": [1.7]}, "own_bonds_Å": {"H1–H2": 0.97}, "bader_charge_e": -0.1, "bader_charges_e": {"H1": -0.05, "H2": -0.04}, "work_function_eV": {"the_layer_alone": 3.51, "with_it": 3.53}, "wavenumbers_cm-1": "222 306 382 691 1803 2046", "to_the_nearest_spectators_Å": ["H2–H(l) 2.19", "H2–H(l) 2.69", "H1–H(l) 3.00"], "structure_Å": "H1 0.00 0.00 1.55; H2 -0.63 0.73 1.54; Ru(s) -0.19 0.48 -0.08; H(l) -0.64 2.23 3.14; H(l) -3.29 0.38 1.79; H(l) 1.72 -2.16 2.72"}, "notes": ["Some of the clean face's values are from a cell of another width."], "doubts": ["Some of these results are doubtful; see the notes after them."], "notes_on_the_results": {"doubts": ["In rev-vdW-DF2 2 of 5 starts of H2* didn't stay as they were. The lowest of those became 2 H*, 0.72 eV below the given state, which may be short-lived.", "On PET-MAD 9 of 40 starts of H2* on the clean face broke up, so it may split as it lands. Its state is only the lowest that stayed whole."]}, "run_times": ["a search for a fragment's layers with the learned potential PET-MAD (244 atoms): 5,777 s on 16 vCPUs (AMD EPYC).", "anneals by molecular dynamics, and relaxations with a learned potential, and not DFT (154 atoms): 63 s on one shared H100.", "relaxations with a learned potential, and not DFT, 2 runs (154 to 156 atoms): 2 s each on one shared H100.", "rev-vdW-DF2 relaxation of a slab in our DFT code, 9 runs (154 to 156 atoms): 241 to 1,218 s each on 16 vCPUs (AMD EPYC, Intel Xeon).", "rev-vdW-DF2 single point on a slab in our DFT code, with a search for lower electronic states, 5 runs (154 to 156 atoms): 87 to 3,374 s each on 16 vCPUs (AMD EPYC, Intel Xeon).", "a search for a fragment's poses with the learned potential PET-MAD (102 atoms): 235 s on 16 vCPUs (AMD EPYC).", "a search for a fragment's poses among spectators with the learned potential PET-MAD (156 atoms): 1,056 s on 16 vCPUs (Intel Xeon).", "r²SCAN+rVV10 single point on a slab in our DFT code, with a search for lower electronic states, 3 runs (154 to 156 atoms): 370 to 892 s each on 16 vCPUs (AMD EPYC, Intel Xeon).", "optB88-vdW single point on a slab in our DFT code, with a search for lower electronic states, 3 runs (154 to 156 atoms): 126 to 405 s each on 16 vCPUs (AMD EPYC, Intel Xeon).", "RPBE single point on a slab in our DFT code, with a search for lower electronic states, 3 runs (154 to 156 atoms): 114 to 352 s each on 16 vCPUs (AMD EPYC, Intel Xeon).", "rev-vdW-DF2 force constants of an adsorbate by finite differences in our DFT code (156 atoms): 1,117 s on 16 vCPUs (Intel Xeon).", "rev-vdW-DF2 relaxation with a molecule's height held in our DFT code, with the learned potential PET-MAD choosing the steps, 2 runs (156 atoms): 287 to 289 s each on 16 vCPUs (Intel Xeon)."]}